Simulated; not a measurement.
{"film": "amorphous SiOCN with 11% H", "guest": "Fe", "charge": "0", "method": "Plane-wave PAW DFT in our DFT code, at Γ, in fixed periodic cells with one added atom of the guest. Many starts were proposed by a learned potential, and r²SCAN found every structure here, with a cutoff of 330 eV, coarse grids and a held total spin. Energies are single points at those structures, with a free spin and the program's search for lower electronic states, in r²SCAN, r²SCAN+rVV10 and PBEsol at 570 eV, and in HSE06 and DD-PBE0 at 510 eV. (The cutoffs are smooth, and the program's warnings quote their upper ends, 10% higher.) Another method may prefer another site, spin or path than r²SCAN's. DD-PBE0 is PBE0 with 1/ε∞ of exact exchange, here 0.36. A full shell with a wide gap was tested for a magnetic state only in r²SCAN. There is no spin–orbit coupling, and no thermal or zero-point term. A cell's highest filled and lowest empty Kohn–Sham levels are given where they lie at the guest, shifted for its images, which can put them outside the gap.", "cells": "The film is modelled by 5 periodic cells, with no surface, which were chosen from 12 for a low energy and a wide gap. Each was built from chosen groups, with no dangling bond, by Wooten, Winer and Weaire's bond switching on our own rough springs, at a chosen 2.25 g/cm³, so its chemistry is assumed, and a deposited film has more defects. The learned potential PET-MAD-S 1.6 then relaxed each, with or without a brief anneal, and kept whichever of 40 or more local disturbances lowered it, and r²SCAN+rVV10 relaxed it to zero stress. This record uses 3 of them.", "check_against_measurements": "This film and charge haven't been checked. In the method's main check, which it missed, singly charged ions' barriers in SiO₂ and As₂Se₃ were about a quarter too low. Six looser comparisons were from 56% too low to 31% too high, and four disputed or doubtful measurements were missed by factors of 2 to 9.", "known_errors": "Cells' barriers scatter by a median 21% of their mean. A missed chain leaves a barrier too high, and a missed site too low. Searched twice as hard from another seed, 11 barriers under 2.8 eV moved by a mean of 7% (37% at worst). Higher ones are usually too high: 11 moved by a mean of 12% (39% at worst), mostly downwards. The RPA, at r²SCAN's structures, differed from 113 full shells' barriers by a mean of 4%, and VASP's r²SCAN from 14 barriers by 1%. In cells four times as large, 9 barriers at charge +1 moved by a mean of 1.4%, and 3 other saddles weren't found again. Real films have rarer and deeper traps, and other defects, than a few small cells do.", "film_alone": {"atoms_in_a_cell": {"Si": 40, "O": 40, "N": 18, "C": 10, "H": 14}, "density_g_per_cm3": 2.35, "r²SCAN_permittivity_at_Γ_as_a_median_of_three_cells": {"static": 4.79, "optical": 2.75}, "gap_at_Γ_eV": {"r²SCAN": 4.75, "r²SCAN+rVV10": 4.66, "PBEsol": 4.15, "HSE06": 5.63, "DD-PBE0": 7.36}}, "definitions": "A cell's barrier is the highest top on the lowest chain of hops found that takes the guest from its lowest site to a site at least 10 Å away, and counts from the lowest site. The search, in r²SCAN, pulled the guest from the low sites in many directions, ran elastic bands between some of them, converged the saddles that mattered, and relaxed to both sides of each. The other methods were run only at the first site and r²SCAN's one or two highest tops, so they can miss their own highest. It's that atom's own barrier, with no field and no other defect. The charge is the whole cell's, and the barrier has no correction for its images. The film's strain energy is that of its atoms as they stand, with the guest taken away, over the untouched film. Its lasting change compares the last site with the first, each emptied and relaxed. Two of the film's atoms count as bonded up to 0.33 Å over their covalent radii's sum, unless both are Si, Ge, B or P and they share two or more N, O or C neighbours. A bond is listed as broken or made only if their distance also changes by over 0.5 Å, and a metal's contacts with metals, Si or Ge aren't listed.", "this_charge's_mean_energy_over_the_stablest_at_mid-gap_eV": {"r²SCAN": 0.0, "HSE06": 0.0}, "mean_barrier_eV": {"r²SCAN": 2.46, "r²SCAN+rVV10": 2.42, "PBEsol": 2.31, "HSE06": 2.54, "DD-PBE0": 2.66}, "methods_spread_percent_of_r²SCAN's": 14, "methods_agree_on_the_cells'_order": true, "rates": {"about": "log₁₀ of the rate a second of such a move, from each method's mean barrier, with an assumed prefactor of 10¹³ a second, no field, and the film and the charge unchanged. An error of 0.2 eV is 1.5 powers of ten at 400 °C.", "100 °C": {"r²SCAN": -20.2, "r²SCAN+rVV10": -19.7, "PBEsol": -18.2, "HSE06": -21.3, "DD-PBE0": -22.9, "r²SCAN's_slowest_and_fastest_cells": [-24.9, -15.4]}, "400 °C": {"r²SCAN": -5.4, "r²SCAN+rVV10": -5.1, "PBEsol": -4.3, "HSE06": -6.0, "DD-PBE0": -6.9, "r²SCAN's_slowest_and_fastest_cells": [-8.0, -2.7]}}, "by_cell": {"cell 1": {"search": "247 pulls and 7 bands met 84 sites and 21 converged saddles, in 7,164 force calls, of which the last 3,762 gained little or nothing.", "barrier_eV": {"r²SCAN": 2.1, "r²SCAN+rVV10": 2.09, "PBEsol": 1.92, "HSE06": 2.05, "DD-PBE0": 2.05}, "r²SCAN": {"lowest_site": {"film's_bonds_changed": {"broken": {"N–H": 1}}, "neighbours_Å": "H 1.60, N 1.94, N 2.22", "guest's_Bader_charge_e": 1.08, "cell's_moment_μB": 4.0, "guest's_Hirshfeld_moment_μB": 3.63, "highest_filled_level": {"over_the_film's_valence_edge_eV": 1.62, "share_on_the_guest": 0.88}, "lowest_empty_level": {"over_the_film's_valence_edge_eV": 3.63, "share_on_the_guest": 0.73}, "film's_strain_energy_eV": 5.41, "atoms_within_3.6_Å_of_the_guest_xyz": "H -0.76 -1.29 -0.57; N -0.61 1.16 1.42; N 1.61 1.26 -0.88; H 1.26 2.07 -0.36; Si -1.62 2.34 0.73; O 1.72 -2.55 0.17; O -0.33 1.02 -2.92; Si 1.20 1.50 -2.60; O -0.97 3.09 -0.60; Si -0.30 1.05 3.12; Si 3.23 0.99 -0.13; H -1.46 -0.92 3.12"}, "highest_top": {"distance_from_the_lowest_site_Å": 5.3, "film's_bonds_changed_since_then": "none", "neighbours_Å": "H 1.60, O 2.07, O 2.29, O 2.29, N 2.48", "guest's_Bader_charge_e": 1.16, "cell's_moment_μB": 4.0, "guest's_Hirshfeld_moment_μB": 3.58, "highest_filled_level": {"over_the_film's_valence_edge_eV": 1.3, "share_on_the_guest": 0.91}, "lowest_empty_level": {"over_the_film's_valence_edge_eV": 2.83, "share_on_the_guest": 0.77}, "film's_strain_energy_eV": 6.39, "atoms_within_3.6_Å_of_the_guest_xyz": "H 0.33 -1.45 0.60; O 0.03 1.49 1.44; O 0.21 -1.07 -2.01; O 0.19 1.34 -1.86; N -2.08 0.21 -1.33; Si -0.75 0.17 -2.50; Si 1.67 1.23 1.91; O -1.73 -2.38 -0.77; O 1.73 -0.28 2.50; N 2.64 1.49 0.51; H 3.01 0.61 0.17; Si -0.51 -2.53 -1.82; Si -0.63 2.99 1.14; Si -2.90 -1.29 -1.09; Si -0.31 2.92 -1.87; N 0.05 3.57 -0.33"}, "hops": [{"top_eV": 0.34, "neighbours_at_the_top_Å": "H 1.59, N 1.91", "next_site_eV": 0.11, "neighbours_there_Å": "H 1.59, N 1.94, O 2.11", "guest_moves_Å": 1.7, "film's_largest_move_Å": 0.8}, {"top_eV": 2.1, "neighbours_at_the_top_Å": "H 1.60, O 2.07, O 2.29, O 2.29, N 2.48", "next_site_eV": 1.47, "neighbours_there_Å": "H 1.60, O 2.21, N 2.23, O 2.29, O 2.30", "guest_moves_Å": 5.7, "film's_largest_move_Å": 7.5, "lesser_sites_passed": 1}, {"top_eV": 1.75, "neighbours_at_the_top_Å": "H 1.60, O 2.12, O 2.29, N 2.58", "next_site_eV": 1.21, "neighbours_there_Å": "H 1.61, O 2.08, O 2.18, O 2.24", "guest_moves_Å": 3.9, "film's_largest_move_Å": 3.3, "lesser_sites_passed": 1}, {"top_eV": 1.58, "neighbours_at_the_top_Å": "H 1.58, O 2.18, O 2.20, O 2.44", "next_site_eV": 0.9, "neighbours_there_Å": "H 1.59, O 2.02, O 2.09, O 2.29", "guest_moves_Å": 2.5, "film's_largest_move_Å": 1.4}], "film's_bonds_changed_at_the_end": "none", "lasting_change_in_the_film_eV": 1.88}}, "cell 2": {"search": "166 pulls and 22 bands met 81 sites and 11 converged saddles, in 7,322 force calls, of which the last 3,671 gained little or nothing.", "barrier_eV": {"r²SCAN": 2.47, "r²SCAN+rVV10": 2.44, "PBEsol": 2.51, "HSE06": 2.45, "DD-PBE0": 2.46}, "r²SCAN": {"lowest_site": {"film's_bonds_changed": {"broken": {"N–H": 1}}, "neighbours_Å": "H 1.63, N 1.95, N 2.21", "guest's_Bader_charge_e": 1.11, "cell's_moment_μB": 4.0, "guest's_Hirshfeld_moment_μB": 3.61, "highest_filled_level": {"over_the_film's_valence_edge_eV": 1.51, "share_on_the_guest": 0.91}, "lowest_empty_level": {"over_the_film's_valence_edge_eV": 3.23, "share_on_the_guest": 0.8}, "film's_strain_energy_eV": 5.6, "atoms_within_3.6_Å_of_the_guest_xyz": "H -0.13 1.31 -0.97; N -0.44 -1.82 -0.55; N 1.16 0.69 1.74; H 1.97 1.20 1.38; O 0.66 -1.93 1.75; H 1.50 1.47 -1.85; Si 0.20 -2.95 0.57; Si 1.60 -0.88 2.47; Si -1.41 -2.06 -1.91; O -1.26 0.97 2.73; Si 0.17 1.72 2.79; H 2.47 -1.22 -2.25"}, "highest_top": {"distance_from_the_lowest_site_Å": 3.3, "film's_bonds_changed_since_then": "none", "neighbours_Å": "H 1.59, O 2.05", "guest's_Bader_charge_e": 1.19, "cell's_moment_μB": 4.0, "guest's_Hirshfeld_moment_μB": 3.71, "lowest_empty_level": {"over_the_film's_valence_edge_eV": 1.98, "share_on_the_guest": 0.82}, "film's_strain_energy_eV": 6.43, "atoms_within_3.6_Å_of_the_guest_xyz": "H 0.83 0.08 -1.35; O 1.03 -0.69 1.63; O -1.80 1.81 -0.61; O -2.11 0.43 1.54; O -2.69 -0.70 -0.60; Si -2.80 0.75 0.12; O -0.80 -2.29 1.74; O -0.29 2.05 2.26; Si 2.65 -0.18 1.65; N 2.43 1.52 1.43; Si 0.19 -1.54 2.81; O -1.67 -0.14 -2.81; Si -1.48 1.11 2.88; H 3.18 -1.38 -0.27"}, "hops": [{"top_eV": 2.47, "neighbours_at_the_top_Å": "H 1.59, O 2.05", "next_site_eV": 2.17, "neighbours_there_Å": "H 1.60, O 2.17, O 2.27, N 2.53", "guest_moves_Å": 4.0, "film's_largest_move_Å": 1.9, "lesser_sites_passed": 1}, {"top_eV": 2.41, "neighbours_at_the_top_Å": "H 1.59, O 2.12, O 2.32, O 2.39", "next_site_eV": 1.62, "neighbours_there_Å": "H 1.60, O 2.02, O 2.19, O 2.20", "guest_moves_Å": 3.4, "film's_largest_move_Å": 2.8}, {"top_eV": 2.17, "neighbours_at_the_top_Å": "H 1.61, H 1.92, N 1.94, H 2.21, H 2.22", "next_site_eV": 1.64, "neighbours_there_Å": "H 1.90, N 1.94, C 1.98", "guest_moves_Å": 4.9, "film's_largest_move_Å": 4.7, "lesser_sites_passed": 2}], "film's_bonds_changed_at_the_end": {"broken": {"Si–C": 1}, "made": {"Si–H": 1}}, "lasting_change_in_the_film_eV": 3.92}}, "cell 3": {"search": "5 paths that a learned potential proposed, 320 pulls (14 of them drawing together atoms of the film that had lost a bond) and 19 bands met 107 sites and 15 converged saddles, in 11,906 force calls, of which the last 7,794 gained little or nothing.", "barrier_eV": {"r²SCAN": 2.8, "r²SCAN+rVV10": 2.74, "PBEsol": 2.48, "HSE06": 3.11, "DD-PBE0": 3.47}, "r²SCAN": {"lowest_site": {"film's_bonds_changed": {"broken": {"Si–C": 1}}, "neighbours_Å": "C 1.97, O 2.04, Si 2.38", "guest's_Bader_charge_e": 0.89, "cell's_moment_μB": 4.0, "guest's_Hirshfeld_moment_μB": 3.6, "highest_filled_level": {"over_the_film's_valence_edge_eV": 1.77, "share_on_the_guest": 0.91}, "lowest_empty_level": {"over_the_film's_valence_edge_eV": 3.24, "share_on_the_guest": 0.74}, "film's_strain_energy_eV": 2.64, "atoms_within_3.6_Å_of_the_guest_xyz": "C 0.44 -1.50 -1.19; O -1.61 1.13 -0.57; Si 0.14 1.23 2.04; H 0.63 -2.41 -0.60; H -0.38 -1.72 -1.89; Si 1.96 -1.09 -2.07; O -1.37 1.98 1.94; Si -2.84 0.29 -1.34; Si -2.30 2.19 0.64; O 0.90 2.66 1.66; O -3.23 -0.80 -0.21; O 3.20 -1.06 -0.99"}, "highest_top": {"distance_from_the_lowest_site_Å": 1.9, "film's_bonds_changed_since_then": "none", "neighbours_Å": "C 2.23, O 2.29, O 2.39, Si 2.42", "guest's_Bader_charge_e": 0.37, "cell's_moment_μB": 4.0, "guest's_Hirshfeld_moment_μB": 3.51, "highest_filled_level": {"over_the_film's_valence_edge_eV": 3.69, "share_on_the_guest": 0.46}, "film's_strain_energy_eV": 0.56, "atoms_within_3.6_Å_of_the_guest_xyz": "C 0.12 -2.13 0.68; O -2.24 -0.44 0.18; O 0.68 0.69 2.18; Si -0.29 -0.63 2.32; O 2.45 1.01 -0.47; H -0.87 -2.60 0.63; N 1.53 -1.20 -2.07; Si 1.18 -2.46 -0.90; O -1.73 0.16 2.56; H 0.71 -2.73 1.38; Si -2.82 0.54 1.41; Si 2.83 -0.10 -1.65"}, "hops": [{"top_eV": 2.8, "neighbours_at_the_top_Å": "C 2.23, O 2.29, O 2.39, Si 2.42", "next_site_eV": 0.03, "neighbours_there_Å": "C 1.96, O 2.06, Si 2.34", "guest_moves_Å": 0.7, "film's_largest_move_Å": 3.5}, {"top_eV": 2.66, "neighbours_at_the_top_Å": "N 2.41", "next_site_eV": 2.45, "neighbours_there_Å": "O 2.17", "guest_moves_Å": 6.7, "film's_largest_move_Å": 2.0, "lesser_sites_passed": 3}, {"top_eV": 2.62, "neighbours_at_the_top_Å": "O 2.02, Si 2.50", "next_site_eV": 1.72, "neighbours_there_Å": "O 1.82, N 2.35, Si 2.38", "guest_moves_Å": 3.9, "film's_largest_move_Å": 2.3, "lesser_sites_passed": 1}], "film's_bonds_changed_at_the_end": {"broken": {"Si–O": 1}, "made": {"Si–C": 1}}, "lasting_change_in_the_film_eV": 0.0}}}, "doubts": ["Some of these results are doubtful; see the notes after them."], "notes_on_the_results": {"doubts": ["In cell 1 the guest leaves the film damaged, so a lower way probably exists, which may be a collective one.", "In cell 2 the guest leaves the film damaged, so a lower way probably exists, which may be a collective one."]}, "run_times": ["further relaxations at one charge, in r²SCAN at the searches' cutoff, in our DFT code, 3 runs (123 atoms): 244 to 252 s each on one H100.", "a stretch of the search for hops, in r²SCAN at the searches' cutoff, in our DFT code, 4 runs (123 atoms): 1,356 to 3,900 s each on one H100.", "single points in r²SCAN, with the search for lower states, in our DFT code, 9 runs (122 to 123 atoms): 49 to 1,355 s each on 8 vCPUs (AMD EPYC 9755).", "single points in r²SCAN, then r²SCAN+rVV10, then PBEsol, with the search for lower states, in our DFT code, 8 runs (123 atoms): 294 to 661 s each on 8 vCPUs (AMD EPYC 9755).", "single points in HSE06, then DD-PBE0, with the search for lower states, in our DFT code, 7 runs (123 atoms): 44 to 55 s each on one H100.", "relaxations of the film with the guest taken out, in r²SCAN at the searches' cutoff, in our DFT code, 3 runs (122 atoms): 364 to 393 s each on 4 vCPUs (AMD EPYC 9755).", "single points in HSE06, then DD-PBE0, with the search for lower states, in our DFT code (123 atoms): 1,953 s on 16 vCPUs (Intel Xeon 6975P-C).", "searches for saddles and their ends with a learned potential, and not DFT, 2 runs (123 atoms): 446 to 513 s each on one shared H100.", "saddles from proposed paths, in r²SCAN at the searches' cutoff, in our DFT code (123 atoms): 423 s on one H100.", "bands that could complete a lower chain, in r²SCAN at the searches' cutoff, in our DFT code (123 atoms): 221 s on one H100."]}